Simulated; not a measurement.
{"subject": "Diffusion of one Zr adatom at an A step (with a square microfacet) of Cu(111)", "series": ["Adatoms at an A step (with a square microfacet) of Cu(111), in which the adatom changes", "Zr adatoms at an A step (with a square microfacet) of metals' close-packed faces, in which the substrate's metal changes"], "substrate": "The cell has Cu₈₀ and one adatom, in 10.07 × 10.38 Å at 90°, and is 23.7 Å high. It was cut from the fcc crystal (a = 3.561 Å in r²SCAN+rVV10), with close-packed rows along x, and its lowest 40 atoms are held. The slab is the vicinal (3 2 2) face, whose straight steps have no kinks and lie only four or five rows apart. The clean slab was relaxed in each semilocal method, also from one random shake, which found nothing lower by over 0.02 eV. No other reconstruction was tried, whatever the real face does.", "method": {"r²SCAN+rVV10": "Plane-wave PAW in the DFT code, with a cutoff of 450 eV (the middle of a smooth one), 3 × 3 k-points centred on Γ, Gaussian smearing of 0.15 eV extrapolated to zero, and a dipole correction. Spin is collinear, with a free moment. Each site and saddle is converged to 0.03 eV/Å on DFT's own forces, and each saddle's DFT curvature along its path is negative or nearly zero, unless a doubt says otherwise. Forces had an SCF tolerance of 1e-6 eV an atom, which is looser than the default. Each energy had the default, and the program's search for lower electronic states.", "PBEsol": "Converged in the same way at its own lattice constant (+0.1%), with a cutoff of 420 eV. Its points began at r²SCAN+rVV10's, and it had no search of its own for other sites or paths.", "RPBE": "Converged in the same way at its own lattice constant (+3.2%), with a cutoff of 420 eV. r²SCAN+rVV10's points didn't give its barriers, so it had a search of its own, from those paths.", "search": "The learned potential PET-MAD-S v1.6.0, corrected to this case's 39 r²SCAN+rVV10 points, proposed the structures. From 17 unlike places it found 4 sites and traced 6 paths between sites, and 1 exchange with one surface atom, of which DFT followed the lowest if it came within about 0.6 eV of the hops. Every energy here is DFT's, but which sites a saddle joins, and the stability of each point in other directions, rest on that corrected potential.", "left_out": "The energies have no zero-point or thermal part, and no spin–orbit coupling. The cell is neutral, and the surface has no defects but those named."}, "known_errors": ["Against 5 measured barriers along steps, r²SCAN+rVV10's median error is 35% (0.27 eV), and against 10 measured Ehrlich–Schwoebel barriers it is 0.15 eV (120% of their mean size), with 0.68 eV the worst. PBEsol's are 39% and 136%, and RPBE's 30% and 98%. Always guessing the median measured value would err by 18% and 0.05 eV (44%), so both miss our marks. It was noticed afterwards that one measured descent probably counts from a trap at the step's brink. Counted so, r²SCAN+rVV10's median error falls to 0.10 eV (85%), which still misses. Real steps have kinks, at which descent can be easier. On flat faces, mostly of metals, r²SCAN+rVV10's barriers have a median error of 26% against 87 measurements, which misses our mark of 20%.", "Against 26 measured adsorption energies of metal atoms, nearly all on metals, r²SCAN+rVV10's median error is 26% (0.53 eV; always guessing the measured median gives 15%), and it binds too strongly in 21. That misses our mark of 10%.", "A harder search from other starts, begun on another potential, was made for 7 random cases of this sort (1 slower one had not ended, and may do worse). It changed none of 27 barriers by over 0.03 eV, and 1 more had a value in only one of the searches. Rearranged structures are only met by chance, and it met one over 0.1 eV below the usual search's lowest in none of those cases.", "In 4 random cases at steps, one more layer with a finer k-mesh and more vacuum changed barriers by a mean of 0.02 eV (4% of their mean size) and at most 0.05 eV, and adsorption energies by a mean of 0.01 eV (1% or less of their mean size) and at most 0.01 eV. It changed one case's Ehrlich–Schwoebel barriers by more, from +0.09 to -0.06 eV by a hop, and from -0.07 to -0.16 by exchange. Wider terraces weren't tried. "], "meanings": "An adsorption energy is from the clean slab and the free atom, and is negative where the atom binds. The terrace's hop runs along the step, between the first and second rows behind the edge's own. A barrier for descending counts from the lowest site at the brink, or from the terrace's if the brink has none. An Ehrlich–Schwoebel barrier is the descent's saddle less that of the terrace's hop. In an exchange the adatom takes the place of an atom of the edge, and pushes it out to the step's foot. Exchange on the terrace and along the foot isn't covered, though on some (100) faces it is the terrace's easier move. Here the descents count from the brink in RPBE, but from the terrace in r²SCAN+rVV10 and PBEsol, so those barriers aren't like for like.", "doubts": ["Some of these results are doubtful; see the notes after them."], "energies_eV": {"barrier for hopping on the terrace": {"r²SCAN+rVV10": 0.058, "PBEsol": 0.048, "RPBE": 0.043}, "barrier for hopping along the step's foot": {"r²SCAN+rVV10": 0.188, "PBEsol": 0.208, "RPBE": 0.208}, "barrier for descending by a hop": {"r²SCAN+rVV10": 1.091, "PBEsol": 1.274, "RPBE": 0.951}, "Ehrlich–Schwoebel barrier, by a hop": {"r²SCAN+rVV10": 1.033, "RPBE": 1.022}, "barrier for descending by exchange": {"r²SCAN+rVV10": 0.305, "PBEsol": 0.212, "RPBE": 0.016}, "Ehrlich–Schwoebel barrier, by exchange": {"r²SCAN+rVV10": 0.246, "RPBE": 0.088}, "energy at the step's foot, from the terrace": {"r²SCAN+rVV10": -1.069}, "adsorption energy at the step's foot": {"r²SCAN+rVV10": -5.271, "PBEsol": -6.076, "RPBE": -4.673}, "adsorption energy in the rearranged structure": {"r²SCAN+rVV10": -5.553}}, "agreement_between_methods": ["The barrier for hopping along the step's foot spans 0.020 eV among these 3 methods, or 10% of their mean size.", "The adsorption energy at the step's foot spans 1.403 eV among these 3 methods, or 26% of their mean size.", "Of descent by a hop and descent by exchange, descent by exchange is lower in r²SCAN+rVV10, PBEsol and RPBE.", "They agree on the sign of each energy that more than one of them gives."], "rates_per_second": {"about": "At 25, 100, 250 and 400 °C, for crossing one copy of that saddle from the site that its barrier counts from, by transition-state theory with no tunnelling or recrossing. Every method takes r²SCAN+rVV10's prefactors, which treat the adatom alone, on a held slab, as a quantum harmonic oscillator. The prefactors haven't been checked against measurements, and an error of 0.1 eV in a barrier changes a rate 49-fold at 25 °C and 5.6-fold at 400 °C.", "hopping on the terrace": {"prefactor": "1.7e12, 1.7e12, 1.7e12, 1.7e12 (from vibrations of 1.4, 2.8 and 5.1 THz at the site, and 2.4 and 5.0 THz across the saddle)", "note": "The barrier is under 3 kT from 25 °C in r²SCAN+rVV10, PBEsol and RPBE. The motion is then no longer by separate hops, and the rate is only a scale.", "r²SCAN+rVV10": "1.7e11, 2.7e11, 4.6e11, 6.1e11", "PBEsol": "2.6e11, 3.7e11, 5.7e11, 7.3e11", "RPBE": "3.1e11, 4.4e11, 6.4e11, 7.9e11", "fastest_over_slowest": "1.8, 1.6, 1.4, 1.3"}, "hopping along the step's foot": {"prefactor": "2.3e12, 2.3e12, 2.3e12, 2.3e12 (from vibrations of 2.3, 3.8 and 5.3 THz at the site, and 3.7 and 5.5 THz across the saddle)", "r²SCAN+rVV10": "1.5e9, 6.7e9, 3.6e10, 9.0e10", "PBEsol": "7.1e8, 3.6e9, 2.3e10, 6.4e10", "RPBE": "7.1e8, 3.6e9, 2.3e10, 6.4e10", "fastest_over_slowest": "2.2, 1.9, 1.6, 1.4"}, "descending by a hop": {"prefactor": "1.7e12, 1.7e12, 1.7e12, 1.7e12 (from vibrations of 1.4, 2.8 and 5.1 THz at the site, and 2.6 and 4.6 THz across the saddle)", "r²SCAN+rVV10": "6.1e-7, 3.1e-3, 5.1e1, 1.1e4", "PBEsol": "4.9e-10, 1.0e-5, 8.9e-1, 4.8e2", "RPBE": "1.4e-4, 2.4e-1, 1.1e3, 1.3e5", "fastest_over_slowest": "2.9e5, 2.3e4, 1.3e3, 2.6e2"}, "descending by exchange": {"prefactor": "1.7e12, 1.7e12, 1.7e12, 1.7e12 (assumed to be that for hopping on the terrace, so these rates may be tenfold off or more)", "note": "The barrier is under 3 kT from 25 °C in RPBE. The motion is then no longer by separate hops, and the rate is only a scale.", "r²SCAN+rVV10": "1.2e7, 1.3e8, 1.9e9, 8.7e9", "PBEsol": "4.4e8, 2.3e9, 1.5e10, 4.3e10", "RPBE": "9.0e11, 1.0e12, 1.2e12, 1.3e12", "fastest_over_slowest": "7.7e4, 8.0e3, 6.1e2, 1.5e2"}}, "sites_and_saddles_in_r²SCAN+rVV10": {"terrace site": {"nearest_neighbours_A": "2 Cu at 2.45, 1 Cu at 2.75, 1 Cu at 2.80", "distance_beyond_the_edge's_row_A": -4.33, "height_over_the_edge's_row_A": 1.99, "most_displaced_atom_of_the_slab": "Cu, by 0.16 Å", "adatom's_Bader_charge_e": 1.11, "adatom's_Hirshfeld_moment_muB": 1.14, "cell's_moment_muB": 1.51, "change_in_the_work_function_eV": -1.04, "atoms_around_the_adatom_A": "Zr 0.00 0.00 0.00; Cu -1.37 -0.46 -1.98; Cu 1.37 -0.46 -1.98; Cu 0.00 1.67 -2.18; Cu 0.00 -2.46 -1.33; Cu -2.52 1.69 -2.24; Cu 2.52 1.69 -2.24; Cu -2.52 -2.53 -1.39; Cu 2.52 -2.53 -1.39; Cu 0.00 -0.14 -4.04"}, "saddle on the terrace": {"energy_over_the_terrace_site_eV": 0.058, "nearest_neighbours_A": "1 Cu at 2.47, 1 Cu at 2.48, 1 Cu at 2.55", "distance_beyond_the_edge's_row_A": -2.9, "height_over_the_edge's_row_A": 1.98, "most_displaced_atom_of_the_slab": "Cu, by 0.14 Å", "adatom's_Bader_charge_e": 1.1, "adatom's_Hirshfeld_moment_muB": 1.11, "cell's_moment_muB": 1.38, "change_in_the_work_function_eV": -1.12, "adatom's_rough_share_of_the_motion_along_the_path": 0.77, "atoms_around_the_adatom_A": "Zr 0.00 0.00 0.00; Cu -1.18 -1.22 -1.79; Cu 0.18 1.03 -2.24; Cu 1.48 -1.16 -1.72; Cu -2.31 0.95 -2.06; Cu 0.16 -3.17 -1.32; Cu 2.67 0.96 -2.10; Cu 0.17 -0.88 -3.87; Cu -1.10 3.09 -2.53; Cu -3.62 -1.15 -1.70"}, "saddle of the descent by a hop": {"energy_over_the_terrace_site_eV": 1.091, "nearest_neighbours_A": "2 Cu at 2.45", "distance_beyond_the_edge's_row_A": 0.92, "height_over_the_edge's_row_A": 1.75, "most_displaced_atom_of_the_slab": "Cu, by 0.11 Å", "adatom's_Bader_charge_e": 0.89, "adatom's_Hirshfeld_moment_muB": 1.73, "cell's_moment_muB": 1.97, "change_in_the_work_function_eV": -1.11, "adatom's_rough_share_of_the_motion_along_the_path": 0.92, "atoms_around_the_adatom_A": "Zr 0.00 0.00 0.00; Cu -1.34 0.56 -1.97; Cu 1.34 0.56 -1.97; Cu 0.00 2.62 -2.15; Cu -1.26 -1.40 -3.45; Cu 1.26 -1.40 -3.45; Cu 0.00 0.75 -4.00"}, "saddle of the descent by exchange": {"energy_over_the_terrace_site_eV": 0.305, "nearest_neighbours_A": "1 Cu at 2.44, 2 Cu at 2.50, 1 Cu at 2.86, 1 Cu at 2.87", "distance_beyond_the_edge's_row_A": -0.82, "height_over_the_edge's_row_A": 1.63, "most_displaced_atom_of_the_slab": "Cu, by 0.95 Å, with its neighbours 1 Cu at 2.26, 1 Zr at 2.44, 1 Cu at 2.52 Å", "adatom's_Bader_charge_e": 1.24, "adatom's_Hirshfeld_moment_muB": 0.0, "change_in_the_work_function_eV": -1.06, "adatom's_rough_share_of_the_motion_along_the_path": 0.18, "atoms_around_the_adatom_A": "Zr 0.00 0.00 0.00; Cu -0.05 -2.07 -1.30; Cu 1.28 1.10 -1.85; Cu -1.28 1.10 -1.85; Cu 2.32 -1.05 -1.30; Cu -2.34 -1.03 -1.30; Cu -1.22 -0.93 -3.46; Cu 1.22 -0.93 -3.47; Cu 0.00 3.13 -2.18; Cu 0.00 1.23 -3.95"}, "site at the step's foot": {"energy_over_the_terrace_site_eV": -1.069, "nearest_neighbours_A": "1 Cu at 2.54, 2 Cu at 2.57, 1 Cu at 2.66, 1 Cu at 2.67", "distance_beyond_the_edge's_row_A": 2.39, "height_over_the_edge's_row_A": 0.1, "most_displaced_atom_of_the_slab": "Cu, by 0.07 Å", "adatom's_Bader_charge_e": 1.31, "adatom's_Hirshfeld_moment_muB": 0.0, "change_in_the_work_function_eV": -0.68, "atoms_around_the_adatom_A": "Zr 0.00 0.00 0.00; Cu 0.02 -1.80 -1.80; Cu -1.29 0.38 -2.19; Cu 1.32 0.38 -2.18; Cu -1.24 2.28 -0.54; Cu 1.27 2.28 -0.53; Cu -2.48 -1.73 -1.69; Cu 2.51 -1.74 -1.69; Cu 0.02 2.52 -2.65"}, "saddle along the step's foot": {"energy_over_the_terrace_site_eV": -0.88, "nearest_neighbours_A": "1 Cu at 2.43, 1 Cu at 2.55, 2 Cu at 2.64", "distance_beyond_the_edge's_row_A": 2.54, "height_over_the_edge's_row_A": 0.03, "most_displaced_atom_of_the_slab": "Cu, by 0.26 Å", "adatom's_Bader_charge_e": 1.32, "adatom's_Hirshfeld_moment_muB": 0.0, "change_in_the_work_function_eV": -0.65, "adatom's_rough_share_of_the_motion_along_the_path": 0.86, "atoms_around_the_adatom_A": "Zr 0.00 0.00 0.00; Cu 0.00 0.59 -2.36; Cu 0.00 2.50 -0.54; Cu -1.26 -1.60 -1.68; Cu 1.26 -1.60 -1.68; Cu -2.48 0.52 -2.01; Cu 2.48 0.52 -2.01; Cu -2.46 2.43 -0.48; Cu 2.46 2.43 -0.48; Cu 0.00 -3.69 -1.27; Cu -1.27 2.70 -2.62; Cu 1.28 2.70 -2.62; Cu 0.00 -1.28 -3.91"}, "rearranged structure": {"energy_over_the_terrace_site_eV": -1.35, "nearest_neighbours_A": "1 Cu at 2.62, 1 Cu at 2.65, 2 Cu at 2.66, 1 Cu at 2.70, 2 Cu at 2.71, 1 Cu at 2.76", "distance_beyond_the_edge's_row_A": 0.28, "height_over_the_edge's_row_A": 0.31, "most_displaced_atom_of_the_slab": "Cu, by 2.82 Å, with its neighbours 1 Cu at 2.34, 1 Cu at 2.42, 1 Cu at 2.47, 1 Cu at 2.55, 1 Zr at 2.66 Å", "adatom's_Bader_charge_e": 1.44, "adatom's_Hirshfeld_moment_muB": 0.0, "change_in_the_work_function_eV": -0.31, "atoms_around_the_adatom_A": "Zr 0.00 0.00 0.00; Cu -2.59 0.26 -0.35; Cu 0.09 -1.78 -1.96; Cu 1.64 -2.09 0.05; Cu 2.64 0.15 -0.30; Cu -1.22 2.31 -0.69; Cu 1.31 2.27 -0.69; Cu -1.19 0.40 -2.41; Cu 1.30 0.41 -2.40; Cu -2.42 -1.71 -1.86; Cu 2.65 -1.72 -2.02; Cu 0.05 2.56 -2.84"}}, "clean_surface": {"work_function_eV": {"r²SCAN+rVV10": 4.75, "PBEsol": 4.77, "RPBE": 4.43}}, "free_atom": {"moment_muB": {"r²SCAN+rVV10": 4.0, "PBEsol": 4.0, "RPBE": 2.0}, "note": "Each is that method's lowest state, while the real atom has 2 unpaired electrons (by ASE's table)."}, "notes_on_the_results": {"doubts": ["The search met a structure in which the atom has gone beneath the surface, or displaced or reacted with its atoms, and which is 0.28 eV lower in r²SCAN+rVV10 and 0.45 eV lower in RPBE. So any barriers are those of a metastable adatom. In r²SCAN+rVV10 that structure is the exchange's end.", "The separate search in RPBE gave a lower barrier for descending by exchange. Its saddle isn't quite r²SCAN+rVV10's, so the difference may be a missed path's, and not the functional's."]}, "run_times": ["r²SCAN+rVV10 relaxation of a bulk metal in the DFT code (1 atoms): 8 s on 8 vCPUs (AMD EPYC).", "r²SCAN+rVV10 relaxation of a clean slab (80 atoms): 405 s on 16 vCPUs (AMD EPYC).", "search for sites and paths on the learned potential PET-MAD-S v1.6.0 (81 atoms): 499 s on 8 vCPUs (Intel Xeon).", "r²SCAN+rVV10 single points that steer the search in the DFT code, 10 runs (81 atoms): 12 to 26 s each on one H100.", "search for sites and paths on the learned potential PET-MAD-S v1.6.0, corrected to the DFT points so far, 7 runs (81 atoms): 237 to 1,051 s each on 8 vCPUs (AMD EPYC, Intel Xeon).", "r²SCAN+rVV10 points that settle a minimum, and its search for lower states, in the DFT code, 4 runs (81 atoms): 40 to 61 s each on one H100.", "r²SCAN+rVV10 points that settle a saddle, and its search for lower states, in the DFT code, 5 runs (81 atoms): 54 to 89 s each on one H100.", "r²SCAN+rVV10 single point of a clean slab, with the search for lower states, in the DFT code (80 atoms): 380 s on 16 vCPUs (AMD EPYC).", "r²SCAN+rVV10 states of a free atom in the DFT code (1 atoms): 291 s on 8 vCPUs (AMD EPYC).", "r²SCAN+rVV10 single points for the adatom's vibrations in the DFT code, 5 runs (81 atoms): 24 to 49 s each on one H100.", "PBEsol relaxation of a bulk metal in the DFT code (1 atoms): 7 s on 8 vCPUs (AMD EPYC).", "PBEsol relaxation of a clean slab, 2 runs (80 atoms): 28 to 211 s each on 16 vCPUs (AMD EPYC).", "PBEsol single point of a clean slab, with the search for lower states, in the DFT code (80 atoms): 246 s on 16 vCPUs (AMD EPYC).", "PBEsol states of a free atom in the DFT code (1 atoms): 100 s on 8 vCPUs (AMD EPYC).", "PBEsol points that settle a minimum, and its search for lower states, in the DFT code, 2 runs (81 atoms): 32 to 53 s each on one H100.", "PBEsol points that settle a saddle, and its search for lower states, in the DFT code, 5 runs (81 atoms): 35 to 64 s each on one H100.", "RPBE relaxation of a bulk metal in the DFT code (1 atoms): 6 s on 8 vCPUs (AMD EPYC).", "RPBE relaxation of a clean slab, 2 runs (80 atoms): 34 to 251 s each on 16 vCPUs (AMD EPYC).", "RPBE single point of a clean slab, with the search for lower states, in the DFT code (80 atoms): 239 s on 16 vCPUs (AMD EPYC).", "RPBE states of a free atom in the DFT code (1 atoms): 22 s on 8 vCPUs (AMD EPYC).", "RPBE points that settle a minimum, and its search for lower states, in the DFT code, 4 runs (81 atoms): 39 to 53 s each on one H100.", "RPBE points that settle a saddle, and its search for lower states, in the DFT code, 5 runs (81 atoms): 42 to 89 s each on one H100.", "RPBE single points that steer the search in the DFT code, 7 runs (81 atoms): 11 to 22 s each on one H100."]}